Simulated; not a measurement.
{"formula": "Ba6PdPtAu", "space_group": "P-31c", "property": "orbital make-up of the electronic states", "method": {"name": "r²SCAN, with Löwdin's projections of the states", "program": "our DFT code", "known_error": "In our tests on 61 crystals, our DFT code and VASP agreed within 0.05 eV on a centre and 1 point on a share nine times in ten, but another choice of orbitals often changes a share by 10 to 60% of itself, and typically moves a centre by 0.1 eV, or by 0.3 for an early metal's d and 0.7 for a metal's p."}, "notes": ["Our DFT code projects the states on free atoms' orbitals, made orthogonal by Löwdin's method, and our own script averages over energy, so counts and shares are approximate.", "A shell's centre is the mean energy of the middle 80% of its filled states, over all its element's atoms, and its marks are the means around their 10% and 90% points. Its count includes its share of the bonds, so a formally empty shell has one too.", "Energies are from the Fermi level, and states are counted down to −12 eV, or −17 for Ba 5p. A shell may have gaps between its marks, so its centre is a mean and needn't be a level. Weight in a distant band can pull a mark far out, and the centre too.", "Densities of states are of both spins, and are converged to about 5%, except beside narrow peaks and in dips. Those at the Fermi level are averaged over about 0.1 eV, so beside a steep edge they take in its tail.", "The rest of the states lies in shells that aren't named, such as most elements' outer s, or in no orbital, as between the atoms. Most metals' empty p shells aren't projected on, so their neighbours' counts and shares take in part of that weight.", "The empty d shell of Ba is projected on for the shares, and not for the counts.", "The d shell of Ba is wide enough to take in part of the neighbours' states, so its weight at the Fermi level can be too high.", "These states are calculated without spin–orbit coupling, which would split Au 5d, Ba 5p and Pt 5d."], "values": {"filled_shells": {"Ba 5p": {"electrons_per_atom": 6.0, "centre_eV": -14.32, "lower_mark_eV": -14.5, "upper_mark_eV": -14.2}, "Pd 4d": {"electrons_per_atom": 9.7, "centre_eV": -2.84, "lower_mark_eV": -3.1, "upper_mark_eV": -2.8}, "Pt 5d": {"electrons_per_atom": 9.5, "centre_eV": -2.99, "lower_mark_eV": -3.1, "upper_mark_eV": -2.8}, "Au 5d": {"electrons_per_atom": 9.9, "centre_eV": -4.61, "lower_mark_eV": -4.7, "upper_mark_eV": -4.6}}, "states_at_the_fermi_level_per_eV_per_atom": 0.56, "mean_states_per_eV_per_atom_in_ranges_from_the_fermi_level": {"−1.5 to 0 eV": 0.52, "−0.3 to 0 eV": 0.58, "0 to 0.3 eV": 0.51, "0 to 1.5 eV": 1.25}, "shares_at_the_fermi_level_percent": {"Ba 5d": 67, "Pt 5d": 1, "Pd 4d": 1, "the rest": 31}, "states_at_the_fermi_level_per_eV_per_atom_of_its_element": {"Ba 5d": 0.56, "Pd 4d": 0.04, "Pt 5d": 0.047, "Au 5d": 0.015}}, "structure": {"cell": {"a": 7.927, "c": 15.078}, "sites": [["Ba", "12i", 0.0037, 0.3416, 0.6322], ["Pd", "2c", "1/3", "2/3", 0.25], ["Pt", "2d", "2/3", "1/3", 0.25], ["Au", "2b", 0, 0, 0]], "relaxed_in": "r²SCAN", "starting_structure": "a calculated one from the Alexandria database"}, "ground_state": {"method": "r²SCAN", "program": "our DFT code", "energy_above_hull_meV_per_atom": 5, "magnetic_order": "none"}, "notes_on_the_results": {"notes": ["Within 1.5 eV of the Fermi level the density of states, per eV and atom and averaged over about 0.1 eV, is highest (2.25) at +1.00 eV. Unaveraged, it is under 0.002, as in a gap or a very light band, from about −1.88 to −1.13 eV."]}, "run_times": {"this_property": ["Our DFT code, r²SCAN single point with density of states, 2 runs (18 atoms, 75 k-points, 500-point k-mesh for the density of states): 47 to 63 s each on 16 vCPUs (AMD EPYC).", "Of these, the runs added for the analysis of the shells (methods run: r²SCAN) used 17 vCPU-minutes.", "Of these, the runs added for the analysis of the Fermi level (methods run: r²SCAN) used 13 vCPU-minutes.", "A calculation may also rest on runs that weren't added for it."]}}